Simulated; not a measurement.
{"title": "The resistivity that dilute Pt adds to RhSi", "method": "Plane-wave PAW DFT in our DFT code, at 570 eV with a Fermi–Dirac smearing of 0.1 eV. In a small cell of 64 sites, r²SCAN relaxed each defect from one or more shaken starts with no symmetry, and the lowest end was searched for lower electronic and magnetic states in each functional but LAK, which is run without spin, and only where r²SCAN finds no moment. A moment that gains under 0.01 eV is dropped. That form, and up to two within 0.2 eV of it, were then relaxed with their symmetry held in a large cell of 192 sites at the crystal's own lattice, which chose between them. The resistivity is that of a lone defect in the infinite metal, to all orders in the large cell's self-consistent potential (on 3×3×3 k-points), and is averaged over its equivalent sites and orientations. One at.% is one defect for each 100 of the crystal's atoms. PBEsol, RPBE and LAK take the same structure, scaled to their own volume of the crystal. It's the cold, dilute limit, with no phonons, clusters or Kondo effect, and with no spin–orbit coupling unless that is named.", "our tests": "In our r²SCAN tests on about ten symmetric defects in six good metals, a denser mesh or a smearing of 0.04 eV changed the resistivity by at most 2%, and a cell of half the size by at most 4% (or 5% for one very weak scatterer). On 28 impurities' places, about twice as many fresh starts of the same kinds found nothing lower by more than about 0.01 eV, but other kinds of start often did. The functionals' spread is no bound on the error. Where H, B, C, N, O, F, P, S, Cl or Ar stands for a host atom, it was also searched from farther off that site. That found a lower form or pair at about one site in five, as their records say. Other guests had that search only in a few roomy hosts. About 600 of the searched sites also had a wider search in VASP, which led to a still lower form or pair at about 4% of them, so some of the rest probably have one too.", "lab check": "This method passed its lab check on elemental metals. The main method differed from the measured residual resistivities of 67 solutes and vacancies, in 12 elemental metals, by 30% on average, where our limit for passing is 35%. The 6 vacancies were off by a factor of 1.6 on average (5 too high), and the 12 solutes in cobalt by a factor of 1.6 on average (11 too low). The worst was a magnetic solute, too low by a factor of 4.9 in r²SCAN, but within a quarter in three other functionals. The main method differed from 6 less certain values, among them Ru's only two, by a factor of 2.3 on average. We found no measurement for Rh, Ir or a compound.", "host": {"formula": "RhSi", "structure": "MnP type", "space group": "Pnma (62)", "a, b and c in r²SCAN, Å": [5.545, 3.095, 6.372]}, "defects": [{"defect": "Pt on the Si site", "the added resistivity in the dilute limit, in µΩ·cm per at.%, as a mean over directions": {"r²SCAN": 281.0, "PBEsol": 282.0, "RPBE": 301.0, "LAK": 290.0}, "the methods' range, as % of their mean": 7, "that resistivity along each axis, in r²SCAN": {"a": 622.0, "b": 51.4, "c": 169.0}, "that resistivity from the small cell, in r²SCAN": {"relaxed": 304.0, "with the host's atoms left on their sites": 152.0, "relaxed, with spin–orbit coupling": 318.0}, "the relaxed defect, in r²SCAN": {"nearest atoms' distances from it, Å (and those of their sites in the perfect crystal)": ["2 Si at 2.42 (2.53)", "2 Rh at 2.61 (2.38)", "1 Rh at 2.61 (2.50)", "1 Rh at 2.64 (2.36)", "2 Rh at 2.75 (2.64)"], "largest move of a host atom, Å": 0.28, "distance from the site's middle, Å": 0.17, "swelling of the crystal at a fixed number of sites, Å³, from the stress": 5.9, "Bader charge, e": -0.86, "host atoms' median Bader charges, e": {"Si": 0.81, "Rh": -0.81}}, "search": {"starts": 1}, "doubts": ["Some of these results are doubtful; see the notes after them."], "notes_on_the_results": {"doubts": ["Defects add very much in this crystal, as they do in semimetals. The value is only the slope at vanishing concentration, with the pure, cold crystal's Fermi level. A whole at.% would shift and blur the bands, and may add far less, as it may at room temperature."]}}, {"defect": "Pt on the Rh site", "the added resistivity in the dilute limit, in µΩ·cm per at.%, as a mean over directions": {"r²SCAN": 37.8, "PBEsol": 37.5, "RPBE": 38.5, "LAK": 39.4}, "the methods' range, as % of their mean": 5, "that resistivity along each axis, in r²SCAN": {"a": 76.8, "b": 11.6, "c": 25.0}, "that resistivity from the small cell, in r²SCAN": {"relaxed": 28.7, "with the host's atoms left on their sites": 22.6, "relaxed, with spin–orbit coupling": 29.1}, "the relaxed defect, in r²SCAN": {"nearest atoms' distances from it, Å (and those of their sites in the perfect crystal)": ["2 Si at 2.44 (2.40)", "1 Si at 2.45 (2.42)", "1 Si at 2.52 (2.47)", "2 Si at 2.55 (2.52)", "1 Rh at 2.81 (2.83)", "1 Rh at 2.82 (2.85)", "2 Rh at 3.01 (3.01)"], "largest move of a host atom, Å": 0.07, "swelling of the crystal at a fixed number of sites, Å³, from the stress": 2.1, "Bader charge, e": -1.26, "host atoms' median Bader charges, e": {"Si": 0.81, "Rh": -0.81}}, "search": {"starts": 1}, "doubts": ["Some of these results are doubtful; see the notes after them."], "notes_on_the_results": {"doubts": ["Defects add very much in this crystal, as they do in semimetals. The value is only the slope at vanishing concentration, with the pure, cold crystal's Fermi level. A whole at.% would shift and blur the bands, and may add far less, as it may at room temperature.", "The small cell's value is 24% lower, so the large one's may not have converged."]}}], "where it sits": {"about": "Each place's energy over the lowest one's, in eV, with any host atom that it replaces returned to the crystal. Vibrations are left out, and this doesn't say how much dissolves. The energies depend on the host's chemical potentials, and are given at the two outer bounds, where one of its own point defects costs nothing. A compound that forms a second phase first can stop an eV or more short of either. A functional is left out if those defects lack it, or if in it they would form by themselves. A place that is lowest at both bounds is lowest at any composition, and otherwise these don't settle it.", "at the bound that is rich in Rh": {"on the Si site": {"r²SCAN": 0.0, "PBEsol": 0.0, "RPBE": 0.0}, "on the Rh site": {"r²SCAN": 0.41, "PBEsol": 0.47, "RPBE": 0.42}}, "at the bound that is rich in Si": {"on the Si site": {"r²SCAN": 5.79, "PBEsol": 5.56, "RPBE": 5.26}, "on the Rh site": {"r²SCAN": 0.0, "PBEsol": 0.0, "RPBE": 0.0}}, "halfway between those": {"on the Si site": {"r²SCAN": 2.69, "PBEsol": 2.54, "RPBE": 2.42}, "on the Rh site": {"r²SCAN": 0.0, "PBEsol": 0.0, "RPBE": 0.0}}}, "series": ["The resistivity of Pt in place of an atom in conductors for wiring (those whose own defects typically add over 60 µΩ·cm per at.%)", "The resistivity of foreign atoms on the Si site of RhSi", "The resistivity of foreign atoms on the Rh site of RhSi"], "structures, in r²SCAN": {"crystal": {"primitive vectors, Å": [[0.0, -3.0947, 0.0], [-5.545, 0.0, 0.0], [0.0, 0.0, -6.3721]], "atoms, Å": ["Si -1.7534 -2.3211 -0.3642", "Si -3.7915 -0.7737 -6.008", "Si -4.5259 -2.3211 -2.8219", "Si -1.0191 -0.7737 -3.5502", "Rh -2.7604 -2.3211 -4.4763", "Rh -2.7846 -0.7737 -1.8959", "Rh -5.5329 -2.3211 -5.0819", "Rh -0.0121 -0.7737 -1.2902"], "supercell, in primitive vectors": [[-3, 2, 0], [-3, -2, 0], [3, 0, 2]]}, "Pt on the Si site": {"place in the crystal, Å": [-1.753, -2.321, -0.364], "nearest atoms, from there": ["Pt -0.156 0 0.058", "Rh 1.843 0 1.742", "Si -2.005 1.425 0.689", "Si -2.005 -1.425 0.689", "Rh 1.742 -1.686 -1.003", "Rh 1.742 1.686 -1.003", "Rh -1.074 -1.715 -1.689", "Rh -1.074 1.715 -1.689", "Rh -1.043 0 2.542", "Si -0.004 -3.057 -0.003", "Si -0.004 3.057 -0.003", "Si 0.716 1.525 3.237", "Si 0.716 -1.525 3.237", "Si 2.736 0 -2.421", "Si -2.711 0 -2.454", "Si 0.743 -1.561 -3.238", "Si 0.743 1.561 -3.238", "Rh 1.765 -3.027 1.65", "Rh 1.765 3.027 1.65", "Rh -1.014 3.001 2.235", "Rh -1.014 -3.001 2.235", "Si 3.499 -1.527 0.694", "Si 3.499 1.527 0.694", "Rh -3.788 0 1.681", "Rh -3.808 1.536 -0.927", "Rh -3.808 -1.536 -0.927", "Rh -0.995 0 -4.136"]}, "Pt on the Rh site": {"place in the crystal, Å": [-2.76, -2.321, -4.476], "nearest atoms, from there": ["Pt -0.009 0 -0.006", "Si -1.035 -1.61 -1.529", "Si -1.035 1.61 -1.529", "Si -1.787 0 1.686", "Si 1.021 0 -2.307", "Si 1.758 -1.593 0.923", "Si 1.758 1.593 0.923", "Rh 2.744 0 -0.6", "Rh -2.758 0 -0.605", "Rh -0.022 -1.562 2.561", "Rh -0.022 1.562 2.561", "Rh 0 -3.169 0", "Rh 0 3.169 0", "Si -1.763 -3.119 1.654", "Si -1.763 3.119 1.654", "Si 1.008 3.119 -2.258", "Si 1.008 -3.119 -2.258", "Rh -0.023 1.566 -3.778", "Rh -0.023 -1.566 -3.778", "Si 3.762 0 1.658", "Si -3.792 1.558 0.918", "Si -3.792 -1.558 0.918", "Si 1.006 0 4.091", "Rh -2.77 -3.122 -0.605", "Rh -2.77 3.122 -0.605", "Rh 2.77 3.129 -0.606", "Rh 2.77 -3.129 -0.606"]}}, "run_times": ["r²SCAN relaxation of the perfect crystal in our DFT code (8 atoms): 25 s on 8 vCPUs (AMD EPYC).", "r²SCAN relaxations from several starts, without symmetry, in our DFT code, 2 runs (64 atoms): 338 to 833 s each on 16 vCPUs (AMD EPYC, AMD EPYC 9755).", "r²SCAN search for lower electronic states in our DFT code, 2 runs (64 atoms): 647 to 697 s each on 16 vCPUs (Intel Xeon, Intel Xeon 6975P-C).", "PBEsol stresses of the perfect crystal, for its volume, in our DFT code (8 atoms): 35 s on 8 vCPUs (AMD EPYC).", "PBEsol search for lower electronic states in our DFT code, 2 runs (64 atoms): 244 to 323 s each on 16 vCPUs (Intel Xeon, Intel Xeon 6975P-C).", "RPBE stresses of the perfect crystal, for its volume, in our DFT code (8 atoms): 33 s on 8 vCPUs (AMD EPYC).", "RPBE search for lower electronic states in our DFT code, 2 runs (64 atoms): 167 to 209 s each on 16 vCPUs (AMD EPYC, Intel Xeon 6975P-C).", "r²SCAN relaxation in our DFT code, 2 runs (192 atoms): 682 to 836 s each on 16 vCPUs (AMD EPYC 9755, Intel Xeon 6975P-C).", "r²SCAN residual resistivity in our DFT code, 6 runs (64 to 192 atoms): 442 to 970 s each on 16 vCPUs (AMD EPYC, Intel Xeon, Intel Xeon 6975P-C).", "PBEsol residual resistivity in our DFT code, 2 runs (192 atoms): 665 to 748 s each on 16 vCPUs (Intel Xeon 6975P-C).", "RPBE residual resistivity in our DFT code, 2 runs (192 atoms): 809 to 854 s each on 16 vCPUs (Intel Xeon 6975P-C).", "LAK stresses of the perfect crystal, for its volume, in our DFT code (8 atoms): 53 s on 8 vCPUs (AMD EPYC).", "LAK residual resistivity in our DFT code, 2 runs (192 atoms): 557 to 1,007 s each on 16 vCPUs (AMD EPYC, AMD EPYC 9755).", "r²SCAN+SOC residual resistivity in our DFT code, 2 runs (64 atoms): 777 to 1,924 s each on 16 vCPUs (AMD EPYC, Intel Xeon 6975P-C).", "r²SCAN single point on the perfect supercell in our DFT code, 2 runs (64 to 192 atoms): 18 to 45 s each on 16 vCPUs (AMD EPYC).", "PBEsol single point on the perfect supercell in our DFT code (192 atoms): 60 s on 16 vCPUs (Intel Xeon).", "RPBE single point on the perfect supercell in our DFT code (192 atoms): 29 s on 16 vCPUs (AMD EPYC).", "r²SCAN stresses of the perfect crystal, for its volume, in our DFT code (8 atoms): 57 s on 8 vCPUs (AMD EPYC)."]}